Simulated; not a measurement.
{"formula": "Ti2FeIr9", "space_group": "P4/mmm", "property": "plasma frequency and Fermi velocity", "method": {"name": "r²SCAN", "program": "The DFT code and BoltzTraP2 26.3.1", "known_error": "In our tests on 28 metals, its plasma frequencies missed the measured ones by 13% in the median and were mostly too high, most of all in the magnets Fe and FeSn, at 1.7 and 2.6 times the measured."}, "notes": ["BoltzTraP2 interpolated the bands from 1944 irreducible k-points. The sums over the Fermi surface are at 300 K, without spin–orbit coupling. The plasma frequency is Drude's, unscreened. All electrons are taken to have one mean free path λ, which isn't calculated. Correlations that make electrons heavier are left out.", "These are the figures of the magnetic order that is given, and can change much with that order.", "The remaining notes are on the crystal's structure and ground state.", "r²SCAN puts the magnetic metals Cr, Fe and Co too low in energy beside many of their compounds, so one that has been made can seem unstable, most of all where that element is among its competing phases.", "r²SCAN can give a metal moments that are too large, or that the real one lacks, and can choose the wrong order."], "values": {"plasma_frequency_eV": 4.98, "rms_fermi_velocity_1e5_m_per_s": 4.25, "resistivity_times_mean_free_path_1e-16_ohm_m2": 9.52, "lowest_plasma_frequency_eV": 4.34, "highest_plasma_frequency_eV": 5.28, "resistivity_times_mean_free_path_along_best_axis_1e-16_ohm_m2": 8.55, "resistivity_times_mean_free_path_along_worst_axis_1e-16_ohm_m2": 12.3, "spin_polarisation_of_current_percent": -2}, "structure": {"cell": {"a": 3.837, "c": 11.509}, "sites": [["Ti", "2g", 0, 0, 0.3321], ["Fe", "1a", 0, 0, 0], ["Ir", "1c", 0.5, 0.5, 0], ["Ir", "2e", 0, 0.5, 0.5], ["Ir", "2h", 0.5, 0.5, 0.3327], ["Ir", "4i", 0, 0.5, 0.1645]], "relaxed_in": "r²SCAN", "starting_structure": "a calculated one from the Alexandria database"}, "ground_state": {"method": "r²SCAN", "program": "dft", "energy_above_hull_meV_per_atom": 11, "magnetic_order": "ferromagnetic"}, "notes_on_the_results": {"notes": ["The plasma frequency is 5.28 eV in the ab plane and 4.34 along c, with a root mean square of 4.98.", "The resistivity times λ is 8.55 × 10⁻¹⁶ Ω m² in the ab plane and 12.3 along c, with a harmonic mean of 9.52.", "The mean plasma frequency is 3.49 eV for the majority spin and 3.56 eV for the minority spin, which add in squares. In these sums the two spins have 0.46 and 0.28 states per eV and atom, with root-mean-square velocities of 3.77 and 4.93 × 10⁵ m/s. With one relaxation time, the current's spin polarisation is 2%, in favour of the minority spin."]}, "run_times": {"this_property": ["r²SCAN single point with band energies, 14 runs (12 atoms, 648 k-points, spin-polarised): from 20 s (bands at 56 k-points) to 51 s (bands at 320 k-points) on 16 vCPUs (AMD EPYC), summing to 8.2 min.", "BoltzTraP2, band interpolation and Boltzmann transport, 5 runs (12 atoms): from 7 s (30 bands, 126 irreducible k-points) to 51 s (30 bands, 1,944 irreducible k-points) on 4 vCPUs (AMD EPYC), summing to 97 s.", "Together these used 2.3 vCPU-hours."]}}